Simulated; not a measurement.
{"formula": "Li2TlInTe4", "space_group": "I-4", "property": "Bader charges", "method": {"name": "r²SCAN+rVV10, with Bader's analysis of the density", "program": "our DFT code", "known_error": "In our tests on over 100 crystals, our DFT code's and VASP's mean charges of an element differed by 0.01 e in the median, and by about 0.3 e at most, in perchlorates, where our DFT code's match a calculation with all the electrons."}, "notes": ["A Bader charge is not an oxidation state: in a salt it's usually smaller, and in an alloy it also counts how the atoms share the space.", "Our own script averages the atoms' charges, and gives any maximum of the density on a bond between two like atoms of a non-metal or metalloid to those atoms.", "The values leave out spin–orbit coupling.", "The remaining notes are on the crystal's structure and ground state.", "The gap in r²SCAN+rVV10 is typically 20 to 30% too narrow, by our tests.", "With spin–orbit coupling a gap in r²SCAN+rVV10 is usually too narrow, so it needn't be nearer the real one than the gap without."], "structure": {"cell": {"a": 6.456, "c": 12.732}, "sites": [["Li", "2a", 0, 0, 0], ["Li", "2c", 0, 0.5, 0.25], ["Tl", "2b", 0, 0, 0.5], ["In", "2d", 0, 0.5, 0.75], ["Te", "8g", 0.2376, 0.2451, 0.1272]], "relaxed_in": "r²SCAN+rVV10", "starting_structure": "a calculated one from the Open Quantum Materials Database"}, "values": {"mean_charges_e": {"Li": 0.87, "Tl": 0.49, "In": 0.85, "Te": -0.77}, "mean_basin_volumes_Å3": {"Li": 4.0, "Tl": 29.8, "In": 24.6, "Te": 50.8}}, "ground_state": {"method": "r²SCAN+rVV10", "program": "our DFT code", "energy_above_hull_meV_per_atom": 49, "magnetic_order": "none"}, "run_times": {"this_property": ["Our DFT code, r²SCAN+rVV10 single point with Bader charges (8 atoms, 128 k-points): 69 s on 4 vCPUs (Intel Xeon)."]}}